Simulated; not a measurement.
{"reaction": "TiEtCl3 → TiEtCl2 + Cl", "what": "Loss of Cl from trichloro(ethyl)titanium as a radical, in the gas", "ligands": {"Et": "ethyl"}, "about": "Each species is calculated as one uncharged molecule in vacuum, in its lowest form found, whatever its form in a real solid, liquid or vapour. Molecules are chosen to fill series, and some have never been made.", "series": ["Loss of Cl from MEtCl3 as a radical, in the gas", "Loss of X from TiEtX3 as a radical, in the gas", "Loss of Cl from TiCl3Z as a radical, in the gas"], "method": {"program": "The DFT code, in Gaussian basis sets, with all electrons and scalar relativity (X2C).", "structures": "Shapes, conformers and spins were searched with the learned potential OrbMol-v2. The lowest few of each spin were then relaxed in PBE0-D3(BJ), which also gave the harmonic vibrations. That used x2c-TZVPPall on C and H, and the energies' basis on other atoms.", "energies": "Single points on those structures, each with a search for lower electronic states, in x2c-TZVPPall (quadruple zeta from K on) with added diffuse functions, and with no counterpoise correction. Open shells are unrestricted, and so is a singlet where that lowers it. Each species has the spin that is lowest in ωB97M-V, which is the main method. ωB97M(2) is a double hybrid. Its second-order term can fail badly for a partly filled d shell, above all in the first row.", "CCSD(T)": "On restricted Hartree–Fock orbitals, in x2c-TZVPPall, plus MP2's change on going to x2c-QZVPPall with added diffuse functions. Hf to Hg instead have cc-pwCVTZ-PP and cc-pwCVQZ-PP, with core potentials. The valence is correlated, with any shells just under it, and the rest is frozen. It isn't extrapolated to a complete basis.", "thermal_terms": "An ideal gas at 1 bar, of rigid rotors with PBE0-D3(BJ)'s unscaled harmonic vibrations. The entropy of modes under about 100 cm⁻¹ is damped by Grimme's formula. Only one conformer counts, so entropies and free energies of floppy molecules are rough. All the methods share these terms, and the spin–orbit shift.", "charges_and_bond_orders": "Intrinsic charges and spin populations come from the DFT code's own form of intrinsic atomic orbitals, and bond orders are Wiberg–Mayer indices in similar orbitals.", "spin_orbit_coupling": "Only degenerate radicals' first-order lowering is counted, from their PBE0 orbitals, or for a free atom from the DFT code's built-in PBE atom."}, "check_against_measurements": "On 30 measured transition metals' bond enthalpies (nearly all to F, Cl or methyl, and none of them to Zr or Hf), ωB97M-V is off by a mean of 18 kJ/mol (4.8%), and passes the marks that were set beforehand. Its changes between like molecules are 23% off, and 47 of the 49 clear ones have the right sign. The other methods' mean errors are PBE0-D3(BJ) 3.7%, r²SCAN-D4 6.2%, ωB97M(2) 5.3%, CCSD(T) 3.8% on 25. CCSD(T)'s leaves out 1 case with a free Cu atom or opposed spins, withheld by a rule made after this check showed that such values can be far off.", "check_of_the_search": "Of 139 random reactions that were searched again, with 2.5 times the effort and other random starts, 0 of 263 species and 2 of 32 saddles came out over 4 kJ/mol lower. The largest fall in a barrier was 41 kJ/mol (13%). The reaction enthalpies moved by a mean of 0.1 kJ/mol (0.04%). That leaves out 1 whose repeat hadn't ended.", "products_less_reactants": {"enthalpy_at_298_K_kJ_per_mol": {"ωB97M-V": 396.5, "PBE0-D3(BJ)": 405.9, "r²SCAN-D4": 434.8, "ωB97M(2)": 416.3, "CCSD(T)": 413.8}, "agreement": "The 5 values agree on its sign. They span 38 kJ/mol, or 10% of ωB97M-V's.", "its_parts_kJ_per_mol": {"ωB97M-V electronic energy": 404.9, "spin–orbit shift": -3.7, "PBE0-D3(BJ) zero-point energy": -7.1, "heating to 298 K": 2.3}, "PBE0-D3(BJ)_entropy_at_298_K_J_per_mol_K": 139, "ωB97M-V_Gibbs_energy_at_1_bar_kJ_per_mol": {"298 K": 355, "500 K": 327, "700 K": 299}, "D3(BJ)_dispersion's_part_of_PBE0's_value_kJ_per_mol": 9.1}, "the_broken_bond_in_PBE0-D3(BJ)": {"ligand": "Cl", "distances_Å": {"Ti–Cl": 2.183}, "bond_order": 1.01, "relaxed_force_constant_N_per_m": 246, "ligand's_intrinsic_charge_e": -0.35, "ligand's_Bader_charge_e": -0.57, "electronic_energy_to_part_the_unrelaxed_fragments_kJ_per_mol": 447, "their_relaxation_afterwards_kJ_per_mol": {"the rest": -33, "the ligand": 0}}, "ceilings_on_the_rate": {"method": "A rough ceiling, as no path was searched: the equilibrium constant, times the rate at which the two products would rejoin if every collision of hard spheres 5 Å across did so, and at most kT/h. A barrier to rejoining, a change of spin or the need to line up makes the real rate lower, perhaps by powers of ten. It's the forward rate alone, in the high-pressure limit, so a small molecule at a reactor's pressure can be far slower, and a surface far faster. The rates aren't checked against measurements, and an error of 10 kJ/mol changes one 8-fold at 300 °C. The methods share their entropies, whose error can be tenfold too, and isn't in the spread.", "200 °C": {"log10_of_the_rate_per_s": {"ωB97M-V": -26.6, "PBE0-D3(BJ)": -27.7, "r²SCAN-D4": -30.9, "ωB97M(2)": -28.8, "CCSD(T)": -28.6}, "spread_across_methods_in_powers_of_ten": 4.2, "in_ωB97M-V": {"set_by": "the products' parting", "ΔH_kJ_per_mol": 397, "log10_of_the_prefactor_of_exp(−ΔH/RT)_per_s": 17.1}}, "300 °C": {"log10_of_the_rate_per_s": {"ωB97M-V": -19.0, "PBE0-D3(BJ)": -19.9, "r²SCAN-D4": -22.5, "ωB97M(2)": -20.8, "CCSD(T)": -20.6}, "spread_across_methods_in_powers_of_ten": 3.5, "in_ωB97M-V": {"set_by": "the products' parting", "ΔH_kJ_per_mol": 397, "log10_of_the_prefactor_of_exp(−ΔH/RT)_per_s": 17.1}}, "400 °C": {"log10_of_the_rate_per_s": {"ωB97M-V": -13.7, "PBE0-D3(BJ)": -14.4, "r²SCAN-D4": -16.7, "ωB97M(2)": -15.2, "CCSD(T)": -15.0}, "spread_across_methods_in_powers_of_ten": 3.0, "in_ωB97M-V": {"set_by": "the products' parting", "ΔH_kJ_per_mol": 397, "log10_of_the_prefactor_of_exp(−ΔH/RT)_per_s": 17.1}}}, "species": [{"species": "TiEtCl3", "name": "trichloro(ethyl)titanium", "formula": "C2H5Cl3Ti", "spin": "singlet", "starts_relaxed": {"by the learned potential": 16, "by DFT, until clearly higher": 1}, "in_PBE0-D3(BJ)": {"bonds_to_the_centre": [{"ligand": "Et", "count": 1, "distances_Å": {"Ti–C": 2.022}, "bond_order": 0.94, "relaxed_force_constant_N_per_m": 206, "ligand's_intrinsic_charge_e": -0.18}, {"ligand": "Cl", "count": 3, "distances_Å": {"Ti–Cl": 2.183}, "bond_order": 1.01, "relaxed_force_constant_N_per_m": 246, "ligand's_intrinsic_charge_e": -0.35}], "angles_degrees": {"C–Ti–Cl": [105], "Cl–Ti–Cl": [114]}, "centre's_charge_e": {"intrinsic": 1.24, "Bader": 1.99}, "dipole_moment_D": 2.09, "highest_filled_level_eV": -8.25, "orbital_gap_eV": 5.29, "zero_point_energy_kJ_per_mol": 178.3, "entropy_at_298_K_J_per_mol_K": 412, "strongest_harmonic_infrared_bands_[cm⁻¹,km/mol]": [[466, 53], [501, 136], [525, 77], [541, 96], [3040, 21]], "atoms_Å": "Ti 0.000 0.000 0.000; C -2.297 -1.389 -1.327; C -0.936 -0.782 -1.613; H -2.739 -1.795 -2.242; H -2.229 -2.206 -0.607; H -2.991 -0.648 -0.928; H -0.982 0.055 -2.320; H -0.216 -1.513 -2.002; Cl 0.233 -1.686 1.368; Cl -1.355 1.553 0.719; Cl 1.889 0.768 -0.779"}}, {"species": "TiEtCl2", "name": "dichloro(ethyl)titanium", "formula": "C2H5Cl2Ti", "spin": "doublet", "⟨S²⟩_in_ωB97M-V": 0.754, "starts_relaxed": {"by the learned potential": 24, "by DFT, until clearly higher": 1}, "in_PBE0-D3(BJ)": {"bonds_to_the_centre": [{"ligand": "Et", "count": 1, "distances_Å": {"Ti–C": 2.044}, "bond_order": 0.85, "relaxed_force_constant_N_per_m": 211, "ligand's_intrinsic_charge_e": -0.26}, {"ligand": "Cl", "count": 2, "distances_Å": {"Ti–Cl": 2.219}, "bond_order": 0.91, "relaxed_force_constant_N_per_m": 221, "ligand's_intrinsic_charge_e": -0.45}], "angles_degrees": {"C–Ti–Cl": [114], "Cl–Ti–Cl": [128]}, "centre's_charge_e": {"intrinsic": 1.16, "Bader": 1.72}, "centre's_intrinsic_spin_population": 1.06, "dipole_moment_D": 3.32, "highest_filled_level_eV": -6.33, "orbital_gap_eV": 4.04, "zero_point_energy_kJ_per_mol": 171.3, "entropy_at_298_K_J_per_mol_K": 386, "strongest_harmonic_infrared_bands_[cm⁻¹,km/mol]": [[386, 34], [412, 24], [517, 152], [557, 62], [2576, 35]], "atoms_Å": "Ti 0.000 0.000 0.000; C -1.255 -0.927 -1.867; C 0.250 -0.771 -1.876; H -1.770 -0.331 -2.619; H -1.596 -1.959 -1.920; H -1.746 -0.565 -0.903; H 0.623 -0.065 -2.615; H 0.797 -1.710 -1.921; Cl 0.116 2.214 0.089; Cl 0.417 -1.444 1.632"}}, {"species": "Cl", "name": "chlorine atom", "formula": "Cl", "smiles": "[Cl]", "spin": "doublet", "⟨S²⟩_in_ωB97M-V": 0.752}], "run_times": ["search over shapes, conformers and spins, with the learned potential OrbMol-v2, 2 runs (10 to 11 atoms): 33 to 43 s each on 4 vCPUs (AMD EPYC).", "PBE0-D3(BJ) relaxations and vibrations, in the DFT code, 3 runs (1 to 11 atoms): 5 to 454 s each on 4 vCPUs (AMD EPYC, Intel Xeon).", "single points in four functionals, with PBE0's charges and bond orders, in the DFT code, 3 runs (1 to 11 atoms): 7 to 324 s each on 4 vCPUs (AMD EPYC, Intel Xeon).", "CCSD(T) in a triple-zeta basis, and MP2 in a quadruple-zeta one, in the DFT code, 2 runs (10 to 11 atoms): 107 to 407 s each on 16 vCPUs (AMD EPYC).", "CCSD(T) in a triple-zeta basis, and MP2 in a quadruple-zeta one, in the DFT code (1 atoms): 4 s on 4 vCPUs (AMD EPYC).", "PBE0-D3(BJ) single points of the two unrelaxed fragments, in the DFT code (10 atoms): 19 s on 4 vCPUs (AMD EPYC)."]}